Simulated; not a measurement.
{"material": "Cr(110) on LaPO₄(010) (monazite structure)", "family": "metal films on oxides and halides", "design": {"metal": "Cr(110)", "substrate": "LaPO4(010)"}, "interface": "Cr(110) on LaPO₄(010) (monazite structure)", "metal_structure": "bcc", "model": "A clean film on a clean face, at 0 K. It is strained to a common cell with at least six of its atoms to a layer, and never to a smaller one or a multiple of that, even where the two lattices match, so it usually meets the face at many different sites. The work of adhesion is the work to part them, or twice the metal's surface energy if that is less. The contact angle follows from it by the Young–Dupré equation.", "method": "r²SCAN+rVV10 with PAW at 450 eV, in our DFT code. The learned potential PET-MAD searched for the face's reconstruction and the film's placing, and DFT relaxed the lowest that it found, with the ceramic's lower half held and the film's outer layers rigid. There is no dipole correction. Each material's crystal and surface energy, and an insulator's band edges, were calculated once beforehand, and aren't among this design's timed runs.", "check_against_measurements": {"summary": "The work of adhesion was compared with published wetting, mostly read at second hand (Harding 1970, Ogino 1973, Li 1992, Gladkikh 2015, and others). Nearly all is of liquid drops, whose works were divided by 0.78, the median ratio of the liquids' measured tensions to the calculated surface energies. On 46 pairs, changes were 0.73 J/m² off, against 0.84 for predicting none, but changes of substrate alone were no better than predicting none, and Fe, Co and Ni on silica came out about 1 J/m² too low. So the least change is supported only for a change of metal. A single contact angle, fitted to all pairs, does better, at 0.60. Pairs that reacted in the laboratory were left out, though some are allowed here, such as Ti on MgO. The angle was not scored, and the height and the barrier are unchecked. Three pairs that were found later, on Y₂O₃ and BaTiO₃, were missed by 0.4 to 0.6 J/m², and leave those figures nearly as they are. Only 16 of the listed crystals were compared, so the rest are unchecked, as are films of Sb, Bi and compounds.", "properties": {"work of adhesion": {"bar": "missed, with an error in a change of 0.73 J/m² where at most 0.45 was allowed, and 73% of signs right where 80% were needed", "least_change_taken_as_resolved": "0.8 J/m²"}}, "failed": {"a work of adhesion's change between two substrates": "an error in a change of 0.68 J/m², against a bar of 0.45 and 0.60 for predicting no change"}}, "warnings": ["This method makes chromium far too magnetic, with 2.4 to 2.8 μB inside test films and a lattice constant of 2.945 Å in our DFT code, and 2.7 μB and 2.950 Å for the crystal in VASP, against a measured 0.62 μB and 2.884 Å (as quoted by Harris-Lee et al. 2021, arXiv:2103.02532). Held nonmagnetic, in cells of other strains, its surface energy was a quarter higher, and its work to part about 0.1 J/m² higher on three oxides and 1.0 higher on one nitride. So its values needn't be real chromium's.", "The pair was screened for reactions by a potential with no spin, which can miss this metal's."], "work_of_adhesion_J_per_m2": 0.91, "work_to_part_J_per_m2": 0.91, "work_to_part_before_sides_relax_J_per_m2": 1.34, "work_to_part_by_PET_MAD_J_per_m2": 0.65, "given_back_as_sides_relax_J_per_m2": {"film": 0.16, "ceramic": 0.27}, "contact_angle_degrees": 135, "metal_surface_energy_J_per_m2": 3.13, "ceramic_surface_energy_mean_of_both_faces_J_per_m2": 0.8, "first_layer_above_highest_ceramic_atom_angstrom": 1.59, "first_layer_to_nearest_ceramic_atom": {"Cr–O": {"least_angstrom": 2.12, "mean_angstrom": 2.67, "film_atoms": 14, "film_atoms_near_the_least": 7, "near_means_within_angstrom": 0.35}, "Cr–La": {"least_angstrom": 2.93, "mean_angstrom": 3.65, "film_atoms": 14, "film_atoms_near_the_least": 2, "near_means_within_angstrom": 0.35}, "Cr–P": {"least_angstrom": 2.96, "mean_angstrom": 3.67, "film_atoms": 14, "film_atoms_near_the_least": 3, "near_means_within_angstrom": 0.35}}, "in_the_top_angstrom_of_a_cell_of_the_bare_face": "2 O and 1 P", "area_angstrom2": 86.2, "film_principal_strains": [0.0693, -0.0608], "angle_as_laid_between_film_shortest_in_plane_bond_and_face_shortest_repeat_degrees": 10.1, "k_mesh": [4, 2, 1], "electron_barrier_with_HSE06_edges_eV": 2.93, "ceramic_HSE06_gap_on_its_mesh_eV": 7.56, "barrier_range_over_the_middle_atoms_eV": 0.42, "barrier_definition": "The bulk's HSE06 conduction edge, lined up on the electrostatic potential at the slab's middle atoms, less the slab's r²SCAN+rVV10 Fermi level. The range is the span of those atoms' line-ups. That span is between single sites of a thin, relaxed slab, and isn't the mean's error. In 173 test designs the innermost atoms alone moved the mean by at most about 0.25 eV.", "bulk_HSE06_and_r2SCAN_edges_seconds_on_16_CPUs": 391, "crystals": ["LaPO₄ is indexed in P21/c, with a = 6.492 Å, b = 7.067 Å, c = 8.277 Å, β = 126.6°, as DFT relaxed it. It started from the Crystallography Open Database's entry 9001647, which PET-MAD relaxed first."], "structure_relaxed_by_PET_MAD": {"cell_angstrom": [[-4.403, -5.209, 0.0], [7.749, -10.419, 0.0], [0.0, 0.0, 32.438]], "elements": ["O", "O", "O", "O", "La", "La", "P", "P", "O", "O", "O", "O", "O", "O", "O", "O", "P", "P", "La", "La", "O", "O", "O", "O", "O", "O", "O", "O", "La", "La", "P", "P", "O", "O", "O", "O", "O", "O", "O", "O", "P", "P", "La", "La", "O", "O", "O", "O", "O", "O", "O", "O", "La", "La", "P", "P", "O", "O", "O", "O", "O", "O", "O", "O", "P", "P", "La", "La", "O", "O", "O", "O", "O", "O", "O", "O", "La", "La", "P", "P", "O", "O", "O", "O", "O", "O", "O", "O", "P", "P", "La", "La", "O", "O", "O", "O", "Cr", "Cr", "Cr", "Cr", "Cr", "Cr", "Cr", "Cr", "Cr", "Cr", "Cr", "Cr", "Cr", "Cr", "Cr", "Cr", "Cr", "Cr", "Cr", "Cr", "Cr", "Cr", "Cr", "Cr", "Cr", "Cr", "Cr", "Cr", "Cr", "Cr", "Cr", "Cr", "Cr", "Cr", "Cr", "Cr", "Cr", "Cr", "Cr", "Cr", "Cr", "Cr", "Cr", "Cr", "Cr", "Cr", "Cr", "Cr", "Cr", "Cr", "Cr", "Cr", "Cr", "Cr", "Cr", "Cr"], "positions_angstrom": [[-1.736, -5.684, 5.5], [2.139, -10.893, 5.5], [0.657, -6.499, 6.146], [4.531, -11.709, 6.146], [-2.857, -3.864, 6.584], [1.017, -9.073, 6.584], [-0.849, -6.452, 6.48], [3.025, -11.661, 6.48], [3.495, -5.45, 6.805], [7.369, -10.659, 6.805], [-1.267, -7.938, 6.654], [2.608, -13.147, 6.654], [-0.72, -2.805, 6.962], [3.155, -8.014, 6.962], [-0.926, -5.627, 7.815], [2.948, -10.836, 7.815], [-0.388, -1.489, 7.71], [3.487, -6.699, 7.71], [1.369, -4.27, 7.718], [5.243, -9.479, 7.718], [1.0, -1.769, 8.296], [4.874, -6.979, 8.296], [2.429, -6.371, 8.793], [6.303, -11.581, 8.793], [-3.036, -4.038, 8.957], [0.838, -9.247, 8.957], [-1.579, -8.7, 9.569], [2.296, -13.91, 9.569], [-1.92, -6.073, 10.035], [1.954, -11.283, 10.035], [-0.125, -8.757, 10.058], [3.749, -13.967, 10.058], [0.321, -4.531, 10.044], [4.196, -9.74, 10.044], [0.218, -7.334, 10.494], [4.092, -12.543, 10.494], [0.538, -2.122, 10.982], [4.413, -7.331, 10.982], [3.854, -15.007, 11.201], [-0.02, -9.798, 11.201], [0.166, -3.577, 11.26], [4.04, -8.786, 11.26], [2.226, -6.144, 11.27], [6.1, -11.353, 11.27], [-1.34, -3.531, 11.612], [2.534, -8.741, 11.612], [1.051, -4.177, 12.364], [4.926, -9.386, 12.364], [-1.58, -6.242, 12.478], [2.295, -11.452, 12.478], [0.813, -6.88, 13.236], [4.658, -12.095, 13.275], [-2.786, -4.265, 13.532], [1.112, -9.494, 13.563], [-0.687, -6.818, 13.584], [3.154, -12.021, 13.621], [3.377, -5.815, 13.691], [-0.521, -0.602, 13.564], [-1.068, -8.261, 13.917], [2.768, -13.464, 13.965], [-0.769, -3.056, 14.355], [3.078, -8.268, 14.4], [-0.814, -5.844, 14.798], [2.985, -11.046, 14.816], [-0.398, -1.62, 14.719], [3.432, -6.848, 14.845], [1.378, -4.312, 14.767], [5.224, -9.525, 14.785], [1.077, -1.685, 15.146], [4.88, -6.968, 15.354], [2.445, -6.324, 15.907], [6.416, -11.501, 15.817], [-3.066, -4.133, 16.044], [0.809, -9.36, 16.093], [-1.632, -8.708, 16.645], [2.282, -14.021, 16.849], [-1.906, -6.146, 17.06], [1.847, -11.416, 17.28], [-0.201, -8.928, 17.175], [3.796, -14.037, 17.201], [0.141, -4.617, 17.216], [4.142, -9.983, 17.127], [0.163, -7.554, 17.77], [4.134, -12.598, 17.585], [0.592, -2.179, 17.855], [4.215, -7.631, 18.052], [-3.759, -4.652, 18.335], [-0.21, -10.099, 18.181], [0.16, -3.559, 18.338], [3.895, -9.084, 18.343], [2.143, -6.278, 18.358], [6.22, -11.311, 18.189], [-1.251, -3.336, 18.91], [2.428, -9.259, 18.771], [1.184, -4.124, 19.37], [4.816, -9.64, 19.499], [-0.477, -16.549, 21.032], [3.767, -14.446, 20.902], [3.7, -17.257, 21.16], [7.9, -18.084, 21.074], [3.591, -20.416, 21.101], [7.697, -20.936, 21.023], [-0.22, -13.471, 21.094], [1.977, -9.354, 20.865], [2.049, -12.299, 21.08], [1.83, -15.239, 21.075], [5.99, -16.222, 21.128], [1.738, -18.418, 20.957], [5.806, -19.192, 21.039], [5.665, -22.173, 21.243], [2.013, -10.906, 22.899], [1.895, -13.918, 22.929], [1.694, -16.887, 22.893], [5.83, -17.68, 22.886], [5.953, -14.634, 22.864], [5.674, -20.596, 22.933], [5.525, -23.609, 22.956], [-0.296, -14.996, 22.886], [4.013, -12.821, 22.878], [3.813, -15.795, 22.889], [3.551, -21.751, 22.947], [3.681, -18.785, 22.915], [7.814, -19.522, 22.934], [-0.073, -12.084, 22.929], [-0.332, -16.532, 24.856], [3.92, -14.3, 24.856], [3.769, -17.276, 24.856], [7.87, -18.021, 24.856], [3.618, -20.253, 24.856], [7.719, -20.997, 24.856], [-0.181, -13.555, 24.856], [2.096, -9.462, 24.856], [1.945, -12.439, 24.856], [1.794, -15.416, 24.856], [5.895, -16.16, 24.856], [1.643, -18.393, 24.856], [5.744, -19.137, 24.856], [5.593, -22.114, 24.856], [2.02, -10.951, 26.938], [1.869, -13.927, 26.938], [1.718, -16.904, 26.938], [5.819, -17.648, 26.938], [5.97, -14.672, 26.938], [5.668, -20.625, 26.938], [5.517, -23.602, 26.938], [-0.256, -15.044, 26.938], [3.995, -12.811, 26.938], [3.844, -15.788, 26.938], [3.542, -21.742, 26.938], [3.693, -18.765, 26.938], [7.794, -19.509, 26.938], [-0.106, -12.067, 26.938]]}, "structure_relaxed_by_DFT": {"cell_angstrom": [[-4.403, -5.209, 0.0], [7.749, -10.419, 0.0], [0.0, 0.0, 32.438]], "elements": ["O", "O", "O", "O", "La", "La", "P", "P", "O", "O", "O", "O", "O", "O", "O", "O", "P", "P", "La", "La", "O", "O", "O", "O", "O", "O", "O", "O", "La", "La", "P", "P", "O", "O", "O", "O", "O", "O", "O", "O", "P", "P", "La", "La", "O", "O", "O", "O", "O", "O", "O", "O", "La", "La", "P", "P", "O", "O", "O", "O", "O", "O", "O", "O", "P", "P", "La", "La", "O", "O", "O", "O", "O", "O", "O", "O", "La", "La", "P", "P", "O", "O", "O", "O", "O", "O", "O", "O", "P", "P", "La", "La", "O", "O", "O", "O", "Cr", "Cr", "Cr", "Cr", "Cr", "Cr", "Cr", "Cr", "Cr", "Cr", "Cr", "Cr", "Cr", "Cr", "Cr", "Cr", "Cr", "Cr", "Cr", "Cr", "Cr", "Cr", "Cr", "Cr", "Cr", "Cr", "Cr", "Cr", "Cr", "Cr", "Cr", "Cr", "Cr", "Cr", "Cr", "Cr", "Cr", "Cr", "Cr", "Cr", "Cr", "Cr", "Cr", "Cr", "Cr", "Cr", "Cr", "Cr", "Cr", "Cr", "Cr", "Cr", "Cr", "Cr", "Cr", "Cr"], "positions_angstrom": [[-1.736, -5.684, 5.5], [2.139, -10.893, 5.5], [0.657, -6.499, 6.146], [4.531, -11.709, 6.146], [-2.857, -3.864, 6.584], [1.017, -9.073, 6.584], [-0.849, -6.452, 6.48], [3.025, -11.661, 6.48], [3.495, -5.45, 6.805], [7.369, -10.659, 6.805], [-1.267, -7.938, 6.654], [2.608, -13.147, 6.654], [-0.72, -2.805, 6.962], [3.155, -8.014, 6.962], [-0.926, -5.627, 7.815], [2.948, -10.836, 7.815], [-0.388, -1.489, 7.71], [3.487, -6.699, 7.71], [1.369, -4.27, 7.718], [5.243, -9.479, 7.718], [1.0, -1.769, 8.296], [4.874, -6.979, 8.296], [2.429, -6.371, 8.793], [6.303, -11.581, 8.793], [-3.036, -4.038, 8.957], [0.838, -9.247, 8.957], [-1.579, -8.7, 9.569], [2.296, -13.91, 9.569], [-1.92, -6.073, 10.035], [1.954, -11.283, 10.035], [-0.125, -8.757, 10.058], [3.749, -13.967, 10.058], [0.321, -4.531, 10.044], [4.196, -9.74, 10.044], [0.218, -7.334, 10.494], [4.092, -12.543, 10.494], [0.538, -2.122, 10.982], [4.413, -7.331, 10.982], [3.854, -15.007, 11.201], [-0.02, -9.798, 11.201], [0.166, -3.577, 11.26], [4.04, -8.786, 11.26], [2.226, -6.144, 11.27], [6.1, -11.353, 11.27], [-1.34, -3.531, 11.612], [2.534, -8.741, 11.612], [1.051, -4.177, 12.364], [4.926, -9.386, 12.364], [-1.58, -6.242, 12.478], [2.295, -11.452, 12.478], [0.815, -6.886, 13.211], [4.673, -12.111, 13.232], [-2.77, -4.276, 13.563], [1.114, -9.482, 13.554], [-0.681, -6.818, 13.583], [3.178, -12.018, 13.605], [3.362, -5.803, 13.631], [-0.524, -0.594, 13.533], [-1.064, -8.264, 13.901], [2.795, -13.459, 13.968], [-0.776, -3.042, 14.36], [3.086, -8.248, 14.386], [-0.805, -5.837, 14.788], [3.029, -11.025, 14.787], [-0.393, -1.6, 14.703], [3.435, -6.816, 14.802], [1.381, -4.286, 14.773], [5.238, -9.482, 14.786], [1.084, -1.651, 15.115], [4.902, -6.912, 15.274], [2.478, -6.276, 15.878], [6.425, -11.463, 15.795], [-3.076, -4.166, 16.092], [0.827, -9.3, 15.986], [-1.614, -8.634, 16.59], [2.274, -13.964, 16.795], [-1.869, -6.135, 17.116], [1.868, -11.356, 17.194], [-0.17, -8.871, 17.081], [3.769, -13.989, 17.191], [0.185, -4.587, 17.156], [4.193, -9.937, 17.081], [0.211, -7.498, 17.666], [4.13, -12.541, 17.509], [0.589, -2.14, 17.805], [4.274, -7.563, 17.968], [-3.837, -4.527, 18.407], [-0.159, -10.048, 18.071], [0.193, -3.535, 18.281], [3.967, -9.015, 18.287], [2.183, -6.262, 18.364], [6.178, -11.327, 18.165], [-1.227, -3.356, 18.852], [2.492, -9.189, 18.699], [1.214, -4.077, 19.319], [4.891, -9.541, 19.441], [-0.345, -16.61, 21.036], [3.902, -14.446, 20.543], [3.746, -17.264, 21.125], [7.864, -18.018, 21.076], [3.623, -20.355, 21.11], [7.698, -21.046, 21.079], [-0.215, -13.563, 21.168], [2.008, -9.402, 20.782], [1.949, -12.427, 21.059], [1.798, -15.411, 21.113], [5.925, -16.253, 21.083], [1.633, -18.479, 20.912], [5.777, -19.221, 21.016], [5.61, -22.182, 21.283], [2.032, -10.964, 23.124], [1.892, -13.965, 23.162], [1.708, -16.951, 23.146], [5.816, -17.701, 23.16], [5.96, -14.71, 23.122], [5.674, -20.647, 23.198], [5.521, -23.659, 23.191], [-0.261, -15.076, 23.172], [4.014, -12.876, 23.091], [3.84, -15.813, 23.135], [3.532, -21.787, 23.204], [3.686, -18.813, 23.154], [7.805, -19.544, 23.134], [-0.079, -12.098, 23.21], [-0.327, -16.57, 25.258], [3.925, -14.337, 25.258], [3.774, -17.314, 25.258], [7.875, -18.058, 25.258], [3.623, -20.291, 25.258], [7.724, -21.035, 25.258], [-0.176, -13.593, 25.258], [2.101, -9.5, 25.258], [1.95, -12.477, 25.258], [1.799, -15.454, 25.258], [5.9, -16.198, 25.258], [1.648, -18.43, 25.258], [5.749, -19.174, 25.258], [5.598, -22.151, 25.258], [2.025, -10.988, 27.34], [1.874, -13.965, 27.34], [1.724, -16.942, 27.34], [5.824, -17.686, 27.34], [5.975, -14.709, 27.34], [5.674, -20.663, 27.34], [5.523, -23.64, 27.34], [-0.251, -15.081, 27.341], [4.0, -12.849, 27.341], [3.849, -15.826, 27.341], [3.548, -21.779, 27.341], [3.698, -18.802, 27.341], [7.799, -19.547, 27.341], [-0.1, -12.104, 27.341]]}, "run_times": ["search of a film's placings with PET-MAD (152 atoms): 189 s on 16 vCPUs (Intel Xeon).", "r²SCAN+rVV10 relaxation of a slab in our DFT code (152 atoms): 1,358 s on 60 vCPUs (AMD EPYC).", "r²SCAN+rVV10 relaxation of a slab in our DFT code, 5 runs (56 to 96 atoms): 45 to 1,392 s each on 16 vCPUs (AMD EPYC, Intel Xeon).", "r²SCAN+rVV10 levels of a slab in our DFT code (152 atoms): 161 s on 60 vCPUs (Intel Xeon)."]}